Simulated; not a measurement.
{"formula": "Ra2Cu(OH)6", "space_group": "P2_1/c", "property": "Bader charges", "method": {"name": "r²SCAN+U (U = 3 eV on Cu), with Bader's analysis of the density", "program": "our DFT code", "known_error": "In our tests on over 100 crystals, our DFT code's and VASP's mean charges of an element differed by 0.01 e in the median, and by about 0.3 e at most, in perchlorates, where our DFT code's match a calculation with all the electrons."}, "notes": ["A Bader charge is not an oxidation state: in a salt it's usually smaller, and in an alloy it also counts how the atoms share the space.", "Our own script averages the atoms' charges, and gives any maximum of the density on a bond between two like atoms of a non-metal or metalloid to those atoms.", "The values leave out spin–orbit coupling.", "The remaining notes are on the crystal's structure and ground state.", "Nearly all the compounds of Ra from which the hull is built are copies of like elements' compounds, so a missing competing phase is likelier than usual.", "In our tests on ten oxides and oxychlorides of divalent Cu, the gap in r²SCAN with a U missed measured ones by 0.4 eV on average, and was from 1.0 too narrow to 0.4 too wide.", "r²SCAN+U can choose the wrong magnetic order, or give one to a crystal that really has none."], "caution": "The crystal's structure or ground state is in some doubt; see the notes after the results.", "structure": {"cell": {"a": 6.145, "b": 6.655, "c": 10.245, "beta": 123.96}, "sites": [["Ra", "4e", 0.2827, 0.0658, 0.748], ["Cu", "2a", 0, 0, 0], ["O", "4e", 0.1434, 0.0249, 0.2246], ["O", "4e", 0.1896, 0.7454, 0.0364], ["O", "4e", 0.4533, 0.2547, 0.0587], ["H", "4e", 0.2698, 0.5808, 0.7879], ["H", "4e", 0.2765, 0.7426, 0.9805], ["H", "4e", 0.3585, 0.1419, 0.4804]], "relaxed_in": "r²SCAN+U (U = 3 eV on Cu)", "starting_structure": "a guess, made by putting other elements into another crystal's structure, with its cell estimated from like compounds, by learned potentials and a fit to DFT's volumes"}, "values": {"mean_charges_e": {"Ra": 1.68, "Cu": 1.17, "O": -1.31, "H": 0.56}, "mean_basin_volumes_Å3": {"Ra": 27.1, "Cu": 11.2, "O": 15.8, "H": 2.2}}, "ground_state": {"method": "r²SCAN+U", "program": "our DFT code", "energy_above_hull_meV_per_atom": 0, "magnetic_order": "ferromagnetic", "kind_of_order_is_decided_in_this_method": false}, "notes_on_the_results": {"notes": ["The remaining notes are on the crystal's structure and ground state.", "The magnetic order is undecided, since the lowest states are too close to rank with confidence.", "The gap depends on the order: in r²SCAN+U and on the same k-points, another state, with opposed spins and no net moment, has a gap that is 0.09 eV wider."]}, "run_times": {"this_property": ["Our DFT code, r²SCAN+U single point with Bader charges (30 atoms, 120 k-points, spin-polarised): 51 s on 16 vCPUs (Intel Xeon)."]}}